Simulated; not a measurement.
{"formula": "CoP2", "space_group": "P2_1/c", "property": "the gap's shift by zero-point motion and by warming, and its slope", "method": {"name": "the gap with temperature, starting from the crystal as relaxed in r²SCAN", "program": "VASP 6.6.1; our DFT code; the learned potential PET-OMAD; the learned potential PET-MAD", "settings": {"functional": "r2SCAN"}, "run_in": "r²SCAN", "by_quantity": ["band gap: r²SCAN's gap plus its shift to 300 K, by r²SCAN's harmonic phonons, and in part a learned potential's expansion of a structure that it relaxed and DFT didn't", "slope of the gap with temperature, zero-point shift of the gap: r²SCAN's harmonic phonons, and in part a learned potential's expansion of a structure that it relaxed and DFT didn't"], "in_general": "Second-order perturbation theory (Allen, Heine and Cardona, non-adiabatic) shifts the ground state's band edges by PBEsol's or r²SCAN's harmonic phonons, corrected for long polar waves. Thermal expansion comes from a learned potential, which relaxes the crystal itself, and its effect from the ground state's method. Anharmonicity, spin–orbit coupling and excitons are omitted. PBE's zero-point shifts mostly lie within 25% of measured ones (Miglio and others, 2020), and slopes are usually too gentle. A run that names no functional takes r²SCAN where the tool allows that for the crystal, and otherwise PBEsol. In our tests on 15 crystals, r²SCAN's zero-point shifts were 40% over measured ones at the median. PBEsol's shifts are ABINIT's or Quantum ESPRESSO 7.5's, with our own pseudopotentials. r²SCAN's are VASP's, from displaced supercells. Our scripts join the sums and work out α, the expansion, supercells' force constants and, outside ABINIT, the longest waves."}, "structure": {"cell": {"a": 5.519, "b": 5.523, "c": 5.586, "beta": 114.34}, "sites": [["Co", "4e", 0.2279, 0.0019, 0.2123], ["P", "4e", 0.1607, 0.1279, 0.8187], ["P", "4e", 0.3424, 0.6262, 0.1327]], "relaxed_in": "r²SCAN", "starting_structure": "a measured one from the Crystallography Open Database"}, "values": {"zero-point_shift_of_the_gap_with_r²SCAN's_phonons_in_meV": -106, "shift_of_the_gap_at_300_K_from_the_static_crystal's_with_r²SCAN's_phonons_in_meV": -170, "change_of_the_gap_with_temperature_near_300_K_with_r²SCAN's_phonons_in_meV/K": -0.386, "change_of_the_gap_with_temperature_near_300_K_at_a_fixed_lattice_with_r²SCAN's_phonons_in_meV/K": -0.338, "zero-point_shift_of_the_gap_at_a_fixed_lattice_with_r²SCAN's_phonons_in_meV": -94, "shift_of_the_gap_at_300_K_at_a_fixed_lattice_with_r²SCAN's_phonons_in_meV": -151, "band_gap_at_300_K_with_r²SCAN's_phonons_in_eV": 0.39, "Fröhlich_coupling_α_of_the_more_strongly_coupled_carrier_with_r²SCAN's_phonons": 0.3}, "notes_on_the_results": {"notes": ["The gap with temperature, by the non-adiabatic theory of Allen, Heine and Cardona in VASP, with r²SCAN's electrons and harmonic phonons in the ground state's own cell. Between the ground state's band edges this calculation has a gap of 0.52 eV.", "At a fixed lattice, zero-point motion moves the valence edge (at the zone-boundary point k = (0.5, 0, 0)) by +47 meV and the conduction edge (at a point near k = (0.04, 0, 0.22)) by −48, and so the gap by −94. At 300 K these are +75, −76 and −151 meV.", "For comparison, the long-range field of polar phonons alone would bind a hole by 9 meV (α = 0.17, with ⟨√m⟩² = 0.67 electron masses), and an electron by 14 meV (α = 0.27, with ⟨√m⟩² = 1.6 electron masses). That is Fröhlich's αħω, with ε∞ = 21.1, ε₀ = 29.5 and a mean polar phonon of 53 meV. The Born charges and ε∞ are by perturbation theory in our DFT code, with r²SCAN.", "The phonons' mean energy is 41 meV. The atoms' root mean square displacements along one axis at 0 and 300 K are, in pm: P 4.2 and 5.8; Co 3.4 and 5.0.", "The thermal expansion is by the quasi-harmonic approximation to first order, in the learned potential PET-OMAD, on a structure that the potential relaxed and DFT didn't. Put on the ground state's own cell, it changes the volume by +0.57% at 0 K and +0.84% at 300 K, by which temperature it has changed a by +0.57%, b by +0.29% and c by +0.16%. In r²SCAN that moves the gap by −11 and −19 meV, with a slope of −0.048 meV/K near 300 K. A second learned potential, PET-MAD, gives its own expansion, likewise of a structure that it relaxed, by which the gap in r²SCAN moves by −5 and −8 meV, with a slope of −0.017 meV/K. Such potentials' expansions are typically 10 to 20% off measurement, and they often err on which axis expands more.", "In all, the gap lies −106 meV from the static crystal's at 0 K, and −170 meV at 300 K. Near 300 K it changes by −0.386 meV/K: −0.338 by vibrations and −0.048 by expansion. With r²SCAN's static gap of 0.56 eV, that leaves 0.39 eV at 300 K.", "The phonons were calculated in one supercell, of 96 atoms and with one wave vector for its electrons, and interpolated to a mesh of 16×14×16, with a correction for longer polar waves. Halving that mesh moves the shifts at 0 and 300 K by 2 and 1 meV, and the slope by 0.00 meV/K. Another valley lies close to the conduction edge, and may shift differently."], "on_the_method": {"caveats": ["A second learned potential, PET-MAD, gives its own expansion, likewise of a structure that it relaxed, by which the gap in r²SCAN moves by −5 and −8 meV, with a slope of −0.017 meV/K. Such potentials' expansions are typically 10 to 20% off measurement, and they often err on which axis expands more."]}}, "run_times": {"this_calculation": ["Our DFT code, r²SCAN single point, 8 runs (12 atoms, 252 k-points): 11 to 12 s each on 4 vCPUs (AMD EPYC), summing to 89 s.", "Our DFT code, r²SCAN DFPT permittivity and Born charges with their ground state (12 atoms, 252 k-points, 252-point k-mesh for the density and further k-points of its own for the field's response): 63 s on 16 vCPUs (Intel Xeon).", "The learned potential PET-OMAD, relaxation, and quasi-harmonic phonons in supercells (12-atom unit cell): 2.1 min on 4 vCPUs (Intel Xeon).", "Our DFT code, r²SCAN single point with band energies, 7 runs (12 atoms, 150 k-points): from 10 s (bands at 49 k-points) to 17 s (bands at 44 k-points) on 4 vCPUs, summing to 1.7 min.", "Our DFT code, r²SCAN single point with band energies, 6 runs (12 atoms, 150 k-points, bands at 76 k-points): 5 to 15 s each on 16 vCPUs, summing to 46 s.", "The learned potential PET-MAD, relaxation, and quasi-harmonic phonons in supercells (12-atom unit cell): 2.7 min on 4 vCPUs (Intel Xeon)."]}}